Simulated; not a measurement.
{"series": "Permittivity and gap: rutile TiO₂ with 1 Hf for Ti in 8 formula units, as a (hkl) film clamped to the lattice of SnO₂", "what_changes": "the film's plane", "about": "These values are gathered from the members' own records, and the series may have further members that aren't given here. A pair of members is compared in the methods that have both. The methods disagree on it if two put it in opposite orders, each by more than any stated margin, and it's otherwise too close to tell if one is within that margin. Signs are counted likewise. A percentage is null where the mean size is within the margin. Agreement between methods doesn't show that they're right.", "quantities": [{"quantity": "1000 over the static permittivity normal to the film", "methods_and_checks": ["DFT in VASP at 0 K, in small ordered cells, from structures that the learned potential PET-MAD proposed. Each functional has its own relaxations. A ferroelectric cell's permittivity is that of one frozen domain. So a dopant or strain that makes it more polar can lower it here, and yet raise it at room temperature, by bringing the Curie point nearer. No such permittivity has a check against measurements. Of the checks against measurements that bear on such cells, r²SCAN+rVV10 passed 1 and missed 4, as the members' records say. It missed the check of changes with doping and alloying. A doped cell is one arrangement in one shape of cell, either of which can decide the sign of a change. Undoped rutile TiO₂ is much too soft here. Its permittivity in r²SCAN+rVV10 is about 270 along a and 440 along c, against a measured 90 and 167 at room temperature, and 115 and 251 at 4 K (Samara and Peercy). So it probably turns polar too readily with strain or dopants. In PBEsol even the stress-free crystal distorts, by its vibration at (½, ½, ¼), which the real one doesn't."], "members": [{"member": "(101)", "note": "By formal charges, its ions' shifts give a polarisation in µC/cm² of 6.8 in r²SCAN+rVV10, 7.7 in PBEsol and 6 in the LDA. Its own record lists a doubt.", "r²SCAN+rVV10": 7.0, "PBEsol": 7.9, "LDA": 7.6}, {"member": "(110)", "note": "By formal charges, its ions' shifts give a polarisation in µC/cm² of 21.6 in r²SCAN+rVV10, 24.3 in PBEsol and 28.4 in the LDA. Its own record lists a doubt.", "r²SCAN+rVV10": 9.3, "PBEsol": 14.4, "LDA": 11.1}], "agreement": {"margin": 0.3, "all methods": {"on_each_member's_sign": {"agree": 2, "disagree": 0}, "on_each_pair's_order": {"agree": 1, "disagree": 0}}, "PBEsol against r²SCAN+rVV10": {"on_each_member's_sign": {"agree": 2, "disagree": 0}, "on_each_pair's_order": {"agree": 1, "disagree": 0}, "mean_difference": 3.0, "mean_absolute_difference_as_percent_of_the_mean_size": 36.8, "mean_absolute_difference_in_changes_between_members_as_percent_of_their_mean_size": 182.6}, "LDA against r²SCAN+rVV10": {"on_each_member's_sign": {"agree": 2, "disagree": 0}, "on_each_pair's_order": {"agree": 1, "disagree": 0}, "mean_difference": 1.2, "mean_absolute_difference_as_percent_of_the_mean_size": 14.7, "mean_absolute_difference_in_changes_between_members_as_percent_of_their_mean_size": 52.2}}}, {"quantity": "1000 over the mean static permittivity", "methods_and_checks": ["DFT in VASP at 0 K, in small ordered cells, from structures that the learned potential PET-MAD proposed. Each functional has its own relaxations. A ferroelectric cell's permittivity is that of one frozen domain. So a dopant or strain that makes it more polar can lower it here, and yet raise it at room temperature, by bringing the Curie point nearer. No such permittivity has a check against measurements. Of the checks against measurements that bear on such cells, r²SCAN+rVV10 passed 1 and missed 4, as the members' records say. It missed the check of changes with doping and alloying. A doped cell is one arrangement in one shape of cell, either of which can decide the sign of a change. Undoped rutile TiO₂ is much too soft here. Its permittivity in r²SCAN+rVV10 is about 270 along a and 440 along c, against a measured 90 and 167 at room temperature, and 115 and 251 at 4 K (Samara and Peercy). So it probably turns polar too readily with strain or dopants. In PBEsol even the stress-free crystal distorts, by its vibration at (½, ½, ¼), which the real one doesn't."], "members": [{"member": "(101)", "note": "By formal charges, its ions' shifts give a polarisation in µC/cm² of 6.8 in r²SCAN+rVV10, 7.7 in PBEsol and 6 in the LDA. Its own record lists a doubt.", "r²SCAN+rVV10": 7.9, "PBEsol": 10.1, "LDA": 8.0}, {"member": "(110)", "note": "By formal charges, its ions' shifts give a polarisation in µC/cm² of 21.6 in r²SCAN+rVV10, 24.3 in PBEsol and 28.4 in the LDA. Its own record lists a doubt.", "r²SCAN+rVV10": 9.3, "PBEsol": 8.4, "LDA": 8.1}], "agreement": {"margin": 0.3, "all methods": {"on_each_member's_sign": {"agree": 2, "disagree": 0}, "on_each_pair's_order": {"agree": 0, "disagree": 1}}, "PBEsol against r²SCAN+rVV10": {"on_each_member's_sign": {"agree": 2, "disagree": 0}, "on_each_pair's_order": {"agree": 0, "disagree": 1}, "mean_difference": 0.65, "mean_absolute_difference_as_percent_of_the_mean_size": 18.0, "mean_absolute_difference_in_changes_between_members_as_percent_of_their_mean_size": 221.4}, "LDA against r²SCAN+rVV10": {"on_each_member's_sign": {"agree": 2, "disagree": 0}, "on_each_pair's_order": {"agree": 0, "disagree": 0, "too_close_to_tell": 1}, "mean_difference": -0.55, "mean_absolute_difference_as_percent_of_the_mean_size": 7.6, "mean_absolute_difference_in_changes_between_members_as_percent_of_their_mean_size": 92.9}}}, {"quantity": "the permittivity between fields of ±1 MV/cm normal to the film", "methods_and_checks": ["DFT in VASP at 0 K, in small ordered cells, from structures that the learned potential PET-MAD proposed. Each functional has its own relaxations. Of the checks against measurements that bear on such cells, r²SCAN+rVV10 passed none and missed 1, as the members' records say. A doped cell is one arrangement in one shape of cell, either of which can decide the sign of a change."], "members": [{"member": "(101)", "note": "Its own record lists a doubt.", "r²SCAN+rVV10": 138.0, "PBEsol": 125.0, "LDA": 129.0}, {"member": "(110)", "note": "The field switches it in PBEsol. Its own record lists a doubt.", "r²SCAN+rVV10": 83.0, "PBEsol": 87.7, "LDA": 73.2}], "agreement": {"margin": 3.8, "all methods": {"on_each_member's_sign": {"agree": 2, "disagree": 0}, "on_each_pair's_order": {"agree": 1, "disagree": 0}}, "PBEsol against r²SCAN+rVV10": {"on_each_member's_sign": {"agree": 2, "disagree": 0}, "on_each_pair's_order": {"agree": 1, "disagree": 0}, "mean_difference": -4.15, "mean_absolute_difference_as_percent_of_the_mean_size": 8.0, "mean_absolute_difference_in_changes_between_members_as_percent_of_their_mean_size": 32.2}, "LDA against r²SCAN+rVV10": {"on_each_member's_sign": {"agree": 2, "disagree": 0}, "on_each_pair's_order": {"agree": 1, "disagree": 0}, "mean_difference": -9.4, "mean_absolute_difference_as_percent_of_the_mean_size": 8.5, "mean_absolute_difference_in_changes_between_members_as_percent_of_their_mean_size": 1.5}}}, {"quantity": "the gap, in eV", "methods_and_checks": ["DFT in VASP at 0 K, in small ordered cells, from structures that the learned potential PET-MAD proposed. Each functional has its own relaxations, but for the hybrids and any G₀W₀, which are on the r²SCAN+rVV10 structures. Of the checks against measurements that bear on such cells, HSE06 passed 1 and missed none, as the members' records say. A doped cell is one arrangement in one shape of cell, either of which can decide the sign of a change."], "members": [{"member": "(101)", "note": "Its own record lists a doubt.", "r²SCAN+rVV10": 2.49, "PBEsol": 2.23, "LDA": 2.11, "HSE06": 3.68, "dielectric-dependent hybrid": 3.48}, {"member": "(110)", "note": "Its own record lists a doubt.", "r²SCAN+rVV10": 2.57, "PBEsol": 2.26, "LDA": 2.22, "HSE06": 3.79, "dielectric-dependent hybrid": 3.61}], "agreement": {"margin": 0.02, "all methods": {"on_each_member's_sign": {"agree": 2, "disagree": 0}, "on_each_pair's_order": {"agree": 1, "disagree": 0}}, "PBEsol against r²SCAN+rVV10": {"on_each_member's_sign": {"agree": 2, "disagree": 0}, "on_each_pair's_order": {"agree": 1, "disagree": 0}, "mean_difference": -0.285, "mean_absolute_difference_as_percent_of_the_mean_size": 11.3, "mean_absolute_difference_in_changes_between_members_as_percent_of_their_mean_size": 62.5}, "LDA against r²SCAN+rVV10": {"on_each_member's_sign": {"agree": 2, "disagree": 0}, "on_each_pair's_order": {"agree": 1, "disagree": 0}, "mean_difference": -0.365, "mean_absolute_difference_as_percent_of_the_mean_size": 14.4, "mean_absolute_difference_in_changes_between_members_as_percent_of_their_mean_size": 37.5}, "HSE06 against r²SCAN+rVV10": {"on_each_member's_sign": {"agree": 2, "disagree": 0}, "on_each_pair's_order": {"agree": 1, "disagree": 0}, "mean_difference": 1.21, "mean_absolute_difference_as_percent_of_the_mean_size": 47.6, "mean_absolute_difference_in_changes_between_members_as_percent_of_their_mean_size": 37.5}, "dielectric-dependent hybrid against r²SCAN+rVV10": {"on_each_member's_sign": {"agree": 2, "disagree": 0}, "on_each_pair's_order": {"agree": 1, "disagree": 0}, "mean_difference": 1.01, "mean_absolute_difference_as_percent_of_the_mean_size": 40.1, "mean_absolute_difference_in_changes_between_members_as_percent_of_their_mean_size": 62.5}}}]}